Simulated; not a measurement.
{"formula": "Ca2Au7Zn", "space_group": "P-4m2", "property": "electric field gradients and quadrupole couplings", "method": {"name": "r²SCAN", "program": "dft", "known_error": "These runs use's own PAW data, which differ from the ground state's."}, "notes": ["The gradients are for atoms at rest. Vzz is the tensor's principal value of largest size. A coupling is the size of eQVzz/h, for the isotope's tabulated quadrupole moment Q (Stone, IAEA, INDC(NDS)-0833, 2021). A site's number counts its element's sites in the structure's order.", "Spin–orbit coupling is left out, which can move the gradients at and beside Au. In our tests it moved some heavy elements' by next to nothing, and Bi's in Bi₂Se₃ by over half."], "caution": "Some of these results are doubtful; see the notes after them.", "structure": {"cell": {"a": 3.956, "c": 13.3}, "sites": [["Ca", "2g", 0, 0.5, 0.2494], ["Au", "1a", 0, 0, 0], ["Au", "1b", 0.5, 0.5, 0], ["Au", "1c", 0.5, 0.5, 0.5], ["Au", "2g", 0, 0.5, 0.6452], ["Au", "2g", 0, 0.5, 0.8469], ["Zn", "1d", 0, 0, 0.5]], "relaxed_in": "r²SCAN", "starting_structure": "a calculated one from the Alexandria database"}, "values": {"sites": {"Ca": {"Vzz_1e21_V_per_m2": 2.73, "asymmetry": 0.13, "isotope": "43Ca", "quadrupole_coupling_size_MHz": 2.69, "highest_NQR_line_MHz": 0.576}, "Au1": {"Vzz_1e21_V_per_m2": 12.9, "asymmetry": 0.0, "Vzz_axis": "along c", "isotope": "197Au", "quadrupole_coupling_size_MHz": 170, "highest_NQR_line_MHz": 85.0}, "Au2": {"Vzz_1e21_V_per_m2": 12.9, "asymmetry": 0.0, "Vzz_axis": "along c", "isotope": "197Au", "quadrupole_coupling_size_MHz": 170, "highest_NQR_line_MHz": 85.1}, "Au3": {"Vzz_1e21_V_per_m2": -4.18, "asymmetry": 0.0, "Vzz_axis": "along c", "isotope": "197Au", "quadrupole_coupling_size_MHz": 55.2, "highest_NQR_line_MHz": 27.6}, "Au4": {"Vzz_1e21_V_per_m2": -31.6, "asymmetry": 0.52, "Vzz_axis": "along c (towards a neighbouring Au)", "isotope": "197Au", "quadrupole_coupling_size_MHz": 418, "highest_NQR_line_MHz": 218}, "Au5": {"Vzz_1e21_V_per_m2": -32.2, "asymmetry": 0.05, "Vzz_axis": "along c (towards a neighbouring Au)", "isotope": "197Au", "quadrupole_coupling_size_MHz": 426, "highest_NQR_line_MHz": 213}, "Zn": {"Vzz_1e21_V_per_m2": 1.47, "asymmetry": 0.0, "isotope": "67Zn", "quadrupole_coupling_size_MHz": 4.34, "highest_NQR_line_MHz": 1.3}}}, "ground_state": {"method": "r²SCAN", "program": "dft", "energy_above_hull_meV_per_atom": 72, "magnetic_order": "none"}, "notes_on_the_results": {"notes": ["At Au3, a coarser mesh of k-points changes the gradient by 6%.", "By Löwdin's projections in the DFT code, Au2's d orbitals hold 9.76 electrons, and dxy + dx²−y² − (dxz + dyz)/2 − dz² is −0.02, with z along the axis of Vzz; Au4's d orbitals hold 9.74 electrons, and dxy + dx²−y² − (dxz + dyz)/2 − dz² is +0.03, with z along the axis of Vzz; Au5's d orbitals hold 9.73 electrons, and dxy + dx²−y² − (dxz + dyz)/2 − dz² is +0.04, with z along the axis of Vzz. These counts move charge from anions to cations, so they compare only between sites with like neighbours, and to about 0.03 electron. A positive imbalance makes Vzz more positive, but uneven p orbitals, which aren't counted, often outweigh it.", "The gradient at Au1, Au2, Au3, Au4 and Au5 is less sure than the known error says. Those of linear gold(I) were 11 to 38% too small, and those of square-planar gold(III) up to 1.9 mm/s off, most of all where the measured one is near zero.", "At Ca and Zn, a coarser mesh of k-points may change the gradient by up to a quarter, or by 0.04 × 10²¹ V/m² where it is small."]}, "run_times": {"this_property": ["r²SCAN single point with electric field gradients (10 atoms, 1,936 k-points): 3.1 min on 4 vCPUs (Intel Xeon).", "r²SCAN single point with electric field gradients on a coarser k-mesh as a check (10 atoms, 864 k-points): 2.2 min on 4 vCPUs (Intel Xeon).", "r²SCAN single point (10 atoms, 486 k-points): 26 s on 4 vCPUs (AMD EPYC).", "Together these used 23 vCPU-minutes."]}}